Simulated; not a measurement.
{"formula": "NiSnF4", "space_group": "C2", "property": "lattice thermal conductivity", "of": {"temperature_K": 300}, "method": {"name": "harmonic phonons by finite displacements in r²SCAN+U+rVV10", "program": "Our DFT code for the forces and phonopy 4.13 for the interpolation, with our own scripts for the force constants and sums", "known_error": "In our tests of r²SCAN, 11 of 136 crystals with a measured structure had an imaginary mode, and in 7 crystals whose lowest mode was at 20i to 73i cm⁻¹, VASP's lay within 9 cm⁻¹ of it."}, "notes": ["Wavevectors q are in the reciprocal axes of the conventional cell.", "The values leave out spin–orbit coupling.", "The remaining notes are on the crystal's structure and ground state.", "In our tests on five chlorides and bromides, the gap in r²SCAN with a U was up to 1.5 eV too narrow. We have tested no fluoride, whose gap may be several eV too narrow.", "r²SCAN+U+rVV10 can choose the wrong magnetic order, or give one to a crystal that really has none."], "caution": "Some of these results are doubtful; see the notes after them.", "values": {"conductivity_W_per_m_K": null}, "structure": {"cell": {"a": 13.128, "b": 5.446, "c": 4.887, "beta": 109.1}, "sites": [["Ni", "2a", 0, 0, 0], ["Ni", "2b", 0, 0.4713, 0.5], ["Sn", "4c", 0.2127, 0.6195, 0.237], ["F", "4c", 0.057, 0.7301, 0.2949], ["F", "4c", 0.0661, 0.2432, 0.2983], ["F", "4c", 0.1403, 0.455, 0.8318], ["F", "4c", 0.1515, 0.9372, 0.9743]], "relaxed_in": "r²SCAN+U+rVV10 (U = 2.4 eV on Ni)", "starting_structure": "a calculated one from the Alexandria database"}, "ground_state": {"method": "r²SCAN+U+rVV10", "program": "our DFT code", "energy_above_hull_meV_per_atom": 47, "magnetic_order": "ferrimagnetic"}, "notes_on_the_results": {"notes": ["No conductivity was calculated, since the Boltzmann equation needs every phonon to be real.", "There are imaginary modes at 2 of the 6 wavevectors that were calculated. The lowest calculated mode is 32i cm⁻¹ at the zone-boundary point q = (1, 0, 0). It has 52% of its kinetic energy on Sn and 46% on F. F moves furthest. So the crystal would distort at 0 K, unless zero-point motion prevents it. Heat can make such a structure stable, which harmonic phonons can't show.", "The remaining notes are on the crystal's structure and ground state.", "Another structure of this formula, one from Alexandria in space group P-1, lies 31 meV per atom below the crystal.", "Its opposed Ni moments are equal, as in an antiferromagnet, and it counts as ferrimagnetic only because no symmetry relates their sites."]}, "run_times": {"this_property": ["Our DFT code, r²SCAN+U+rVV10 single point, 166 runs (spin-polarised): from 18 s (12 atoms, 120 k-points) to 2.0 min (24 atoms, 60 k-points) on 16 vCPUs (Intel Xeon), summing to 2.5 h.", "Our DFT code, PBEsol+U single point (12 atoms, 60 k-points, spin-polarised): 27 s on 4 vCPUs (Intel Xeon).", "Our DFT code, PBEsol+U relaxation, 2 runs (12 atoms, spin-polarised): 19 s (243 k-points, 2 steps) and 41 s (60 k-points, 9 steps) on 16 vCPUs (Intel Xeon).", "Our DFT code, PBEsol+U single point with band energies, 3 runs (12 atoms, 243 k-points, spin-polarised): from 18 s (bands at 25 k-points) to 36 s (bands at 118 k-points) on 16 vCPUs (Intel Xeon), summing to 75 s.", "Our DFT code, PBEsol+U DFPT permittivity and Born charges with their ground state (12 atoms, 60 k-points, further k-points of its own for the field's response, spin-polarised): 44 s on 16 vCPUs (Intel Xeon).", "phonopy, phonon spectrum and thermal properties from given force constants (12 atoms): 6 s on 4 vCPUs (AMD EPYC).", "phonopy, phonon density of states from given force constants (12 atoms): 4 s on 4 vCPUs (AMD EPYC).", "Together these used 41 vCPU-hours."]}}